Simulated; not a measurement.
{"formula": "C13H11ClN2O7", "space_group": "P-1", "property": "effective masses", "method": {"name": "r²SCAN+rVV10 without spin–orbit coupling or phonons, as the bare bands' conductivity masses, averaged over each edge's carriers at 300 K", "program": "The DFT code and BoltzTraP2 26.3.1"}, "notes": ["A carrier's mass is the harmonic mean over directions.", "The distance to the next band is the least at one k-point, among the states within 0.1 eV of the edge.", "A density-of-states mass gives the effective density of states at 300 K, and can lie under the conductivity mass where a band isn't parabolic.", "Values are capped at 50 mₑ. A heavier mass is only rough, and the interpolation's noise can make it far too light.", "Coordinates of k are in the reciprocal axes of the conventional cell.", "The remaining notes are on the crystal's structure and ground state.", "In a crystal of molecules, the gap in r²SCAN+rVV10 was typically 35 to 45% narrower than by G₀W₀ in our tests."], "caution": "Some of these results are doubtful; see the notes after them.", "structure": {"cell": {"a": 7.755, "b": 7.858, "c": 12.554, "alpha": 105.5, "beta": 105.53, "gamma": 98.63}, "sites": [["C", "2i", 0.1191, 0.331, 0.3982], ["C", "2i", 0.1349, 0.7164, 0.2089], ["C", "2i", 0.1493, 0.4045, 0.2244], ["C", "2i", 0.1633, 0.8443, 0.1548], ["C", "2i", 0.1607, 0.369, 0.5175], ["C", "2i", 0.178, 0.5499, 0.1702], ["C", "2i", 0.1994, 0.4547, 0.353], ["C", "2i", 0.2433, 0.5145, 0.0756], ["C", "2i", 0.2731, 0.6481, 0.0261], ["C", "2i", 0.2759, 0.9538, 0.0165], ["C", "2i", 0.2883, 0.5298, 0.5896], ["C", "2i", 0.3266, 0.6162, 0.428], ["C", "2i", 0.3741, 0.6534, 0.5479], ["H", "2i", 0.0214, 0.2065, 0.3393], ["H", "2i", 0.0751, 0.7475, 0.2782], ["H", "2i", 0.0998, 0.2754, 0.5544], ["H", "2i", 0.1316, 0.9761, 0.1795], ["H", "2i", 0.1717, 0.032, 0.0159], ["H", "2i", 0.2748, 0.3856, 0.0415], ["H", "2i", 0.2756, 0.8925, 0.928], ["H", "2i", 0.3255, 0.6296, 0.9532], ["H", "2i", 0.3929, 0.7101, 0.3935], ["H", "2i", 0.4102, 0.0418, 0.0721], ["H", "2i", 0.4721, 0.7765, 0.6086], ["O", "2i", 0.0849, 0.2471, 0.1605], ["O", "2i", 0.105, 0.0769, 0.6693], ["O", "2i", 0.2099, 0.5237, 0.7528], ["O", "2i", 0.2963, 0.2264, 0.8658], ["O", "2i", 0.336, 0.9467, 0.7586], ["O", "2i", 0.4195, 0.2121, 0.7108], ["O", "2i", 0.4913, 0.6522, 0.7774], ["N", "2i", 0.2344, 0.8097, 0.0666], ["N", "2i", 0.3334, 0.5714, 0.7156], ["Cl", "2i", 0.2892, 0.1161, 0.7511]], "relaxed_in": "r²SCAN+rVV10", "starting_structure": "a measured one from the Crystallography Open Database"}, "values": {"electron_mass_mₑ": 11, "electron_masses_by_direction_mₑ": {"at 17° from a": 5.6, "at 8° from b": 18, "at 3° from the normal to the ab plane": 32}, "electron_density_of_states_mass_mₑ": 9.9, "effective_density_of_conduction_states_at_300_K_per_cm3": 7.8e+20, "conduction_bottom_at": "zone-boundary point k = (0, 0, 0.5)", "distance_to_the_next_conduction_band_eV": 0.03, "hole_mass_mₑ": 39, "hole_masses_by_direction_mₑ": {"at 8° from b": 20, "at 21° from the normal to the bc plane": "over 50", "at 8° from [10−1]": "over 50"}, "hole_density_of_states_mass_mₑ": 16, "effective_density_of_valence_states_at_300_K_per_cm3": 1.7e+21, "valence_top_at": "zone-boundary point k = (0, 0.5, −0.5)", "distance_to_the_next_valence_band_eV": 0.0}, "ground_state": {"method": "r²SCAN+rVV10", "program": "dft", "energy_above_hull_meV_per_atom": 565, "magnetic_order": "none"}, "notes_on_the_results": {"notes": ["Holes, whose edge lies at the zone-boundary point k = (0, 0.5, −0.5): 20.1 mₑ at 8° from b, 66 at 21° from the normal to the bc plane and 86 at 8° from [10−1], with a harmonic mean of 39.2. Their density-of-states mass, with all bands and valleys, is 16.4 mₑ. At the edge's own wavevector, the next band lies 0.07 eV lower. Among the states within 0.1 eV of the edge, that vertical distance falls to zero.", "HSE06 puts the conduction bottom at Γ, so the electrons' masses may differ from these.", "HSE06 puts the valence top near k = (0.33, 0.33, −0.67), so the holes' masses may differ from these."], "on_the_method": {"known_error": "We have no test on crystals of molecules or on bands as narrow as its electrons' and holes', whose masses depend strongly on the functional, and whose real carriers often hop as small polarons."}}, "run_times": {"this_property": ["r²SCAN+rVV10 single point with band energies, 5 runs (68 atoms, 18 k-points): from 18 s (bands at 1 k-point) to 2.7 min (bands at 320 k-points) on 16 vCPUs, summing to 5.5 min.", "BoltzTraP2, band interpolation and Boltzmann transport (68 atoms, 13 bands, 266 irreducible k-points): 4 s on 4 vCPUs (Intel Xeon).", "Together these used 87 vCPU-minutes."]}}